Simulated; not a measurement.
{"series": "The residual resistivity of amorphous Ta–N–O with about 10 at.% O", "what_changes": "the share of N, in place of Ta", "about": "These values are gathered from the members' own records, and the series may have further members that aren't given here. A pair of members is compared in the methods that have both. The methods disagree on it if two put it in opposite orders, each by more than any stated margin, and it's otherwise too close to tell if one is within that margin. Signs are counted likewise. A percentage is null where the mean size is within the margin. Agreement between methods doesn't show that they're right.", "quantities": [{"quantity": "the residual resistivity, in µΩ·cm", "methods_and_checks": ["The Kubo–Greenwood formula on plane-wave DFT in VASP, with our own extrapolation from an added scattering rate η to none, in three glasses of about 140 atoms that a learned potential quenched, with their atoms at rest after relaxations by a learned potential and then PBEsol. The cells' scatter leaves a value unsure by several per cent or more, in all the methods alike, so close members' order is unsure. We haven't tested the size of the glass's cell, or the speed of its quench. This method missed its lab check on glasses. r²SCAN (or PBEsol, for one with moments) was off by a factor of 1.5 on average, where our limit for passing is 1.35, against the measured resistivities of 14 amorphous alloys of transition metals with Si, Al or N. It was too low for 12 of them, and sevenfold too low for the richest in Si. It also put two of Ti with Si in the wrong order, among three pairs that differ only in composition. All were of two elements, only one had N, and none had Cu, Ru, Rh, Ir, B, C, O or two transition metals."], "members": [{"member": "17.9 at.% N", "r²SCAN": 206.0, "PBEsol": 191.0, "LDA": 187.0}, {"member": "35.7 at.% N", "note": "Above about 300 µΩ·cm, localisation and the functionals' too small gaps matter, so the true value may be far higher.", "r²SCAN": 314.0, "PBEsol": 285.0, "LDA": 280.0}], "agreement": {"margin": 10.0, "all methods": {"on_each_member's_sign": {"agree": 2, "disagree": 0}, "on_each_pair's_order": {"agree": 1, "disagree": 0}}, "PBEsol against r²SCAN": {"on_each_member's_sign": {"agree": 2, "disagree": 0}, "on_each_pair's_order": {"agree": 1, "disagree": 0}, "mean_difference": -22.0, "mean_absolute_difference_as_percent_of_the_mean_size": 8.5, "mean_absolute_difference_in_changes_between_members_as_percent_of_their_mean_size": 13.0}, "LDA against r²SCAN": {"on_each_member's_sign": {"agree": 2, "disagree": 0}, "on_each_pair's_order": {"agree": 1, "disagree": 0}, "mean_difference": -26.5, "mean_absolute_difference_as_percent_of_the_mean_size": 10.2, "mean_absolute_difference_in_changes_between_members_as_percent_of_their_mean_size": 13.9}}}]}